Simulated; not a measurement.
{"formula": "NaSrVS4", "space_group": "P2_1/m", "property": "refractive index and optical absorption", "method": {"name": "r²SCAN by independent particles, moved to HSE06's gap, without excitons, local fields, phonons or spin–orbit coupling", "program": "dft", "known_error": "In our tests on 54 crystals with direct gaps over 1.2 eV, it missed the refractive index measured below the gap by 3% on average, while Abbe numbers were about a quarter too high, and absorption near the edge was often only half the measured."}, "notes": ["The onsets share the error of HSE06's gap. We have no test on such crystals, and in our tests on other compounds of early transition metals HSE06 was usually wider than the measured gap, mostly an edge of absorption, by 0.4 to 1.0 eV.", "The remaining notes are on the crystal's structure and ground state.", "The gap in r²SCAN is typically 20 to 30% too narrow, by our tests."], "values": {"refractive_index_at_long_wavelengths": 2.43, "electronic_permittivity": 5.9, "refractive_index_at_589_nm": 2.76, "refractive_index_at_589_nm_by_polarisation": {"at 18° from a": 2.68, "along b": 2.77, "at 37° from c": 2.82}, "birefringence_at_long_wavelengths": 0.094, "birefringence_at_589_nm": 0.14, "abbe_number": null, "onset_of_direct_absorption_at_1_per_μm_eV": 2.5, "onset_above_band_gap_eV": 0.38, "onset_of_direct_absorption_at_10_per_μm_eV": 2.61, "direct_absorption_at_589_nm_per_μm": 0, "efficiency_of_an_ideal_solar_cell_0.5_μm_thick_by_direct_absorption_percent": 10.9}, "structure": {"cell": {"a": 6.572, "b": 6.653, "c": 8.131, "beta": 108.57}, "sites": [["Na", "2e", 0.2169, 0.25, 0.0479], ["Sr", "2e", 0.2708, 0.25, 0.5695], ["V", "2e", 0.7757, 0.25, 0.1956], ["S", "2e", 0.5784, 0.25, 0.3645], ["S", "2e", 0.6009, 0.25, 0.9284], ["S", "4f", 0.0081, 0.0013, 0.7426]], "relaxed_in": "r²SCAN", "starting_structure": "a calculated one from the Alexandria database"}, "ground_state": {"method": "r²SCAN", "program": "dft", "energy_above_hull_meV_per_atom": 17, "magnetic_order": "none"}, "notes_on_the_results": {"notes": ["Every transition is moved up by 0.71 eV, which makes the least direct gap 2.20 eV, as in HSE06. The band gap in HSE06 is 2.12 eV, and without phonons nothing is absorbed between the two.", "The transition across r²SCAN's least direct gap, at Γ, is forbidden or nearly so: its Kane energy 2|p|²/m is under 0.01 eV. The first transition at that point whose mean Kane energy is 1 eV or more lies 1.66 eV higher.", "Direct absorption that is under 1 per μm, but can still matter in a thick piece, begins at the least direct gap of 2.20 eV.", "The polarisations' onsets lie close together: their spread, from where one reaches 1 per μm to where all do, is 0.07 eV.", "Up to 9 eV, the mean ε₂, smoothed by 0.1 eV, has peaks of 6.7 at 3.2 eV, 6.8 at 4.0 eV and 5.8 at 5.1 eV.", "The mean index rises by 0.6701 from 656 to 486 nm, for an Abbe number of 2.6, which doesn't count, since the crystal absorbs at or near those wavelengths.", "Sunlight (AM1.5G) offers 12.0 mA/cm² above the band gap of 2.12 eV, of which a film 500 nm thick on a mirror, with no reflection at its front, absorbs 6.6 by direct transitions. With only the radiative loss of a perfect absorber with that gap, a film's efficiency would be 10.9%.", "The remaining notes are on the crystal's structure and ground state.", "The crystal lies 17 meV per atom above another structure of this formula, one built by analogy with a form of NaBaVS₄, in space group P2_1/c."]}, "run_times": {"this_property": ["HSE06 single point with band energies (14 atoms, 54 k-points, bands at 7 k-points): 42 s on 16 vCPUs (Intel Xeon).", "r²SCAN single point with independent-particle optics (14 atoms, 60 k-points, 139 bands, k·p interpolation between the k-points): 2.2 min on 4 vCPUs (Intel Xeon).", "r²SCAN single point with independent-particle optics (14 atoms, 60 k-points, 1 k-point for the optics, 41 empty bands): 42 s on 4 vCPUs (Intel Xeon).", "Together these used 23 vCPU-minutes."]}}